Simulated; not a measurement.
{"formula": "YCuAs2", "space_group": "P4/nmm", "property": "plasma frequency and Fermi velocity", "method": {"name": "r²SCAN", "program": "The DFT code and BoltzTraP2 26.3.1", "known_error": "In our tests on 28 metals, its plasma frequencies missed the measured ones by 13% in the median and were mostly too high, most of all in the magnets Fe and FeSn, at 1.7 and 2.6 times the measured."}, "notes": ["BoltzTraP2 interpolated the bands from 2142 irreducible k-points. The sums over the Fermi surface are at 300 K, without spin–orbit coupling. The plasma frequency is Drude's, unscreened. All electrons are taken to have one mean free path λ, which isn't calculated. Correlations that make electrons heavier are left out."], "caution": "Some of these results are doubtful; see the notes after them.", "values": {"plasma_frequency_eV": 5.44, "rms_fermi_velocity_1e5_m_per_s": 11.1, "resistivity_times_mean_free_path_1e-16_ohm_m2": 20.6, "lowest_plasma_frequency_eV": 1.18, "highest_plasma_frequency_eV": 6.61, "resistivity_times_mean_free_path_along_best_axis_1e-16_ohm_m2": 14.0, "resistivity_times_mean_free_path_along_worst_axis_1e-16_ohm_m2": 311}, "structure": {"origin_choice": 2, "cell": {"a": 3.884, "c": 9.926}, "sites": [["Y", "2c", 0.25, 0.25, 0.2643], ["Cu", "2a", 0.75, 0.25, 0], ["As", "2b", 0.75, 0.25, 0.5], ["As", "2c", 0.25, 0.25, 0.8428]], "relaxed_in": "r²SCAN", "starting_structure": "a measured one from the Crystallography Open Database"}, "ground_state": {"method": "r²SCAN", "program": "dft", "energy_above_hull_meV_per_atom": 0, "magnetic_order": "none"}, "notes_on_the_results": {"notes": ["The plasma frequency is 6.61 eV in the ab plane and 1.18 along c, with a root mean square of 5.44.", "The resistivity times λ is 14.0 × 10⁻¹⁶ Ω m² in the ab plane and 311 along c, with a harmonic mean of 20.6.", "A check of the slopes at some points suggests that the interpolation makes the plasma frequency about 4% too high."]}, "run_times": {"this_property": ["r²SCAN single point with band energies, 2 runs (8 atoms, 294 k-points): 12 s (bands at 60 k-points) and 18 s (bands at 140 k-points) on 4 vCPUs (AMD EPYC).", "r²SCAN single point with band energies, 8 runs (8 atoms, 294 k-points): from 8 s (bands at 320 k-points) to 22 s (bands at 1,071 k-points) on 16 vCPUs (AMD EPYC), summing to 1.8 min.", "BoltzTraP2, band interpolation and Boltzmann transport, 5 runs (8 atoms, 4 bands): from 7 s (60 irreducible k-points) to 34 s (2,142 irreducible k-points) on 4 vCPUs (Intel Xeon), summing to 67 s.", "Together these used 36 vCPU-minutes."]}}